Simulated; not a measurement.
{"formula": "Y3AlN2", "space_group": "P6_3/mmc", "property": "electric field gradients and quadrupole couplings", "method": {"name": "r²SCAN", "program": "dft", "known_error": "In our tests on 74 crystals, 83 quadrupole couplings of various elements lay typically 10% from the measured ones, and within 25% four times in five, though small ones can be far off."}, "notes": ["The gradients are for atoms at rest. Vzz is the tensor's principal value of largest size. A coupling is the size of eQVzz/h, for the isotope's tabulated quadrupole moment Q (Stone, IAEA, INDC(NDS)-0833, 2021). A site's number counts its element's sites in the structure's order."], "caution": "Some of these results are doubtful; see the notes after them.", "values": {"sites": {"Y1": {"Vzz_1e21_V_per_m2": -0.46, "asymmetry": 0.0}, "Y2": {"Vzz_1e21_V_per_m2": 1.07, "asymmetry": 0.0}, "Al": {"Vzz_1e21_V_per_m2": -6.4, "asymmetry": 0.0, "Vzz_axis": "along c", "isotope": "27Al", "quadrupole_coupling_size_MHz": 22.7, "highest_NQR_line_MHz": 6.8}, "N": {"Vzz_1e21_V_per_m2": 0.32, "asymmetry": 0.0, "isotope": "14N", "quadrupole_coupling_size_MHz": 0.156, "highest_NQR_line_MHz": 0.117}}}, "structure": {"cell": {"a": 3.482, "c": 21.04}, "sites": [["Y", "2a", 0, 0, 0], ["Y", "4f", "1/3", "2/3", 0.1304], ["Al", "2b", 0, 0, 0.25], ["N", "4f", "1/3", "2/3", 0.5689]], "relaxed_in": "r²SCAN", "starting_structure": "a calculated one from the Open Quantum Materials Database"}, "ground_state": {"method": "r²SCAN", "program": "dft", "energy_above_hull_meV_per_atom": 121, "magnetic_order": "none"}, "notes_on_the_results": {"notes": ["By Löwdin's projections, Al's p orbital along the axis of Vzz holds 1.11 electrons, and the two across it 0.60 each on average. These counts move charge from anions to cations, so they compare only between sites with like neighbours, and to about 0.03 electron. In our tests such counts followed large changes of a gradient, but not always those of about 10%.", "At Y1, Y2 and N, a coarser mesh of k-points may change the gradient by up to a quarter, or by 0.04 × 10²¹ V/m² where it is small."]}, "run_times": {"this_property": ["r²SCAN single point with electric field gradients (12 atoms, 972 k-points): 5 s on 16 vCPUs (AMD EPYC).", "r²SCAN single point with electric field gradients (12 atoms, 588 k-points): 13 s on 4 vCPUs (AMD EPYC).", "r²SCAN single point (12 atoms, 588 k-points): 18 s on 4 vCPUs (AMD EPYC).", "Together these used 3.4 vCPU-minutes."]}}